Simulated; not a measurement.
{"formula": "CaAu8Zn2", "space_group": "C2/m", "property": "electric field gradients and quadrupole couplings", "method": {"name": "r²SCAN", "program": "dft", "known_error": "These runs use's own PAW data, which differ from the ground state's."}, "notes": ["The gradients are for atoms at rest. Vzz is the tensor's principal value of largest size. A coupling is the size of eQVzz/h, for the isotope's tabulated quadrupole moment Q (Stone, IAEA, INDC(NDS)-0833, 2021). A site's number counts its element's sites in the structure's order.", "Spin–orbit coupling is left out, which can move the gradients at and beside Au. In our tests it moved some heavy elements' by next to nothing, and Bi's in Bi₂Se₃ by over half."], "caution": "Some of these results are doubtful; see the notes after them.", "structure": {"cell": {"a": 15.179, "b": 3.953, "c": 6.933, "beta": 110.38}, "sites": [["Ca", "2a", 0, 0, 0], ["Au", "4i", 0.1031, 0, 0.4644], ["Au", "4i", 0.1791, 0, 0.9246], ["Au", "4i", 0.341, 0, 0.7618], ["Au", "4i", 0.4568, 0, 0.2815], ["Zn", "4i", 0.2854, 0, 0.3316]], "relaxed_in": "r²SCAN", "starting_structure": "a calculated one from the Alexandria database"}, "values": {"sites": {"Ca": {"Vzz_1e21_V_per_m2": -1.43, "asymmetry": 0.69, "isotope": "43Ca", "quadrupole_coupling_size_MHz": 1.41, "highest_NQR_line_MHz": 0.288}, "Au1": {"Vzz_1e21_V_per_m2": 7.98, "asymmetry": 0.29, "Vzz_axis": "at 50° to its shortest bond (to Zn)", "isotope": "197Au", "quadrupole_coupling_size_MHz": 106, "highest_NQR_line_MHz": 53.5}, "Au2": {"Vzz_1e21_V_per_m2": 7.09, "asymmetry": 0.57, "Vzz_axis": "towards a neighbouring Au", "isotope": "197Au", "quadrupole_coupling_size_MHz": 93.8, "highest_NQR_line_MHz": 49.3}, "Au3": {"Vzz_1e21_V_per_m2": 17.6, "asymmetry": 0.5, "Vzz_axis": "at 54° to its shortest bond (to Zn)", "isotope": "197Au", "quadrupole_coupling_size_MHz": 233, "highest_NQR_line_MHz": 121}, "Au4": {"Vzz_1e21_V_per_m2": 8.39, "asymmetry": 0.63, "Vzz_axis": "at 44° to its shortest bond (to Zn)", "isotope": "197Au", "quadrupole_coupling_size_MHz": 111, "highest_NQR_line_MHz": 59.0}, "Zn": {"Vzz_1e21_V_per_m2": 2.68, "asymmetry": 0.55, "isotope": "67Zn", "quadrupole_coupling_size_MHz": 7.91, "highest_NQR_line_MHz": 2.25}}}, "ground_state": {"method": "r²SCAN", "program": "dft", "energy_above_hull_meV_per_atom": 39, "magnetic_order": "none"}, "notes_on_the_results": {"notes": ["By Löwdin's projections in the DFT code, Au1's d orbitals hold 9.76 electrons, and dxy + dx²−y² − (dxz + dyz)/2 − dz² is −0.01, with z along the axis of Vzz; Au3's d orbitals hold 9.76 electrons, and dxy + dx²−y² − (dxz + dyz)/2 − dz² is −0.01, with z along the axis of Vzz; Au4's d orbitals hold 9.75 electrons, and dxy + dx²−y² − (dxz + dyz)/2 − dz² is −0.01, with z along the axis of Vzz. These counts move charge from anions to cations, so they compare only between sites with like neighbours, and to about 0.03 electron. A positive imbalance makes Vzz more positive, but uneven p orbitals, which aren't counted, often outweigh it.", "The gradient at Au1, Au2, Au3 and Au4 is less sure than the known error says. Those of linear gold(I) were 11 to 38% too small, and those of square-planar gold(III) up to 1.9 mm/s off, most of all where the measured one is near zero.", "At Ca and Zn, a coarser mesh of k-points may change the gradient by up to a quarter, or by 0.04 × 10²¹ V/m² where it is small."]}, "run_times": {"this_property": ["r²SCAN single point with electric field gradients (11 atoms, 1,024 k-points): 54 s on 16 vCPUs (Intel Xeon).", "r²SCAN single point with electric field gradients on a coarser k-mesh as a check (11 atoms, 450 k-points): 2.3 min on 4 vCPUs (Intel Xeon).", "r²SCAN single point (11 atoms, 450 k-points): 18 s on 16 vCPUs (AMD EPYC).", "Together these used 28 vCPU-minutes."]}}